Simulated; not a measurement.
{"formula": "Ba(XeF2)5(AsF6)2", "space_group": "Fmmm", "property": "spin–orbit splittings at the band edges", "method": {"name": "r²SCAN with spin–orbit coupling", "program": "dft", "known_error": "In our tests on 11 semiconductors with no atom heavier than tellurium, r²SCAN's split-off energies were typically 5% under the measured ones (in Carrier and Wei, arXiv:cond-mat/0403409), while its gaps are usually too narrow, and its spin splittings have had only one test against measurement (Sakano et al., arXiv:1205.3005)."}, "notes": ["The bands, and so the gap, were made self-consistent with spin–orbit coupling, with no atom moved.", "The crystal has an inversion, which with time reversal keeps every level twofold, so no band's spins are split.", "Coordinates of k are in the reciprocal axes of the conventional cell.", "The remaining notes are on the crystal's structure and ground state.", "The gap of a halide in r²SCAN is typically 25 to 35% too narrow, by our tests."], "structure": {"cell": {"a": 11.845, "b": 13.784, "c": 13.551}, "sites": [["Ba", "4a", 0, 0, 0], ["As", "8d", 0.25, 0, 0.25], ["Xe", "4b", 0, 0, 0.5], ["Xe", "8c", 0, 0.25, 0.25], ["Xe", "8e", 0.25, 0.25, 0], ["F", "8h", 0, 0.3543, 0], ["F", "16m", 0, 0.1772, 0.1209], ["F", "16n", 0.1295, 0, 0.1749], ["F", "16o", 0.189, 0.1139, 0], ["F", "32p", 0.1889, 0.0892, 0.3228]], "relaxed_in": "r²SCAN", "starting_structure": "a measured one from the Crystallography Open Database"}, "values": {"r²SCAN_gap_without_the_coupling_eV": 3.34, "r²SCAN_gap_with_the_coupling_eV": 3.25, "valence_top_at": "Γ", "conduction_bottom_at": "zone-boundary point k = (0, 1, 0)", "valence_spin_splitting_meV": 0, "valence_spin_splitting_coefficient_α_eV_Å": 0, "conduction_spin_splitting_meV": 0, "conduction_spin_splitting_coefficient_α_eV_Å": 0}, "ground_state": {"method": "r²SCAN", "program": "dft", "energy_above_hull_meV_per_atom": 0, "magnetic_order": "none"}, "notes_on_the_results": {"notes": ["Without the coupling, neither edge is a threefold level that lies clear of the other bands, so no split-off energy is given."]}, "run_times": {"this_property": ["r²SCAN+SOC single point with band energies (30 atoms, 16 k-points, with a search for the band edges over many further k-points): 31 s on 16 vCPUs (AMD EPYC)."]}}